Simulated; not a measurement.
{"formula": "Ti3O3N2", "space_group": "Cm", "property": "Bader charges", "method": {"name": "r²SCAN, with Bader's analysis of the density", "program": "our DFT code", "known_error": "In our tests on over 100 crystals, our DFT code's and VASP's mean charges of an element differed by 0.01 e in the median, and by about 0.3 e at most, in perchlorates, where our DFT code's match a calculation with all the electrons."}, "notes": ["Sites are numbered by element in the order of the structure's list, and are given only where an element's atoms differ by 0.05 e or more.", "A Bader charge is not an oxidation state: in a salt it's usually smaller, and in an alloy it also counts how the atoms share the space.", "Our own script averages the atoms' charges, and gives any maximum of the density on a bond between two like atoms of a non-metal or metalloid to those atoms.", "The remaining notes are on the crystal's structure and ground state.", "The gap in r²SCAN is typically 20 to 30% too narrow, by our tests."], "caution": "The crystal's structure or ground state is in some doubt; see the notes after the results.", "structure": {"cell": {"a": 9.812, "b": 3.777, "c": 9.899, "beta": 90.57}, "sites": [["Ti", "2a", 0, 0, 0], ["Ti", "2a", 0.0079, 0, 0.3932], ["Ti", "2a", 0.0652, 0, 0.6951], ["Ti", "2a", 0.675, 0, 0.1936], ["Ti", "2a", 0.7204, 0, 0.4966], ["Ti", "2a", 0.73, 0, 0.8882], ["O", "2a", 0.1121, 0, 0.1842], ["O", "2a", 0.5503, 0, 0.0184], ["O", "2a", 0.6155, 0, 0.6898], ["O", "2a", 0.8186, 0, 0.3256], ["O", "2a", 0.909, 0, 0.8215], ["O", "2a", 0.9099, 0, 0.559], ["N", "2a", 0.1694, 0, 0.8663], ["N", "2a", 0.1708, 0, 0.5209], ["N", "2a", 0.5591, 0, 0.3649], ["N", "2a", 0.8192, 0, 0.0599]], "relaxed_in": "r²SCAN", "starting_structure": "a calculated one from the Alexandria database"}, "values": {"mean_charges_e": {"Ti": 2.22, "O": -1.24, "N": -1.48}, "charges_of_unlike_sites_e": {"Ti1": 2.24, "Ti2": 2.2, "Ti3": 2.27, "Ti4": 2.27, "Ti5": 2.21, "Ti6": 2.17, "O1": -1.28, "O2": -1.27, "O3": -1.28, "O4": -1.2, "O5": -1.19, "O6": -1.2, "N1": -1.53, "N2": -1.51, "N3": -1.51, "N4": -1.38}, "mean_basin_volumes_Å3": {"Ti": 7.3, "O": 13.7, "N": 14.4}}, "ground_state": {"method": "r²SCAN", "program": "our DFT code", "energy_above_hull_meV_per_atom": 36, "magnetic_order": "none"}, "notes_on_the_results": {"notes": ["The remaining notes are on the crystal's structure and ground state.", "Another structure of this formula, one from the Materials Project in space group Cm too but with its atoms arranged differently, lies 26 meV per atom below the crystal."]}, "run_times": {"this_property": ["Our DFT code, r²SCAN single point with Bader charges (16 atoms, 240 k-points): 14 s on 16 vCPUs (AMD EPYC)."]}}